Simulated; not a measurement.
{"material": "amorphous Sn₆₆In₁₆Si₁₂Zn₆ oxide", "family": "amorphous oxide semiconductors", "design": {"base": "Sn", "second": "Zn", "second_percent": 6, "third": "In", "third_percent": 16, "fourth": "Si", "fourth_percent": 12}, "nominal_atomic_percent": {"In": 5.59, "O": 65.03, "Si": 4.2, "Sn": 23.08, "Zn": 2.1}, "method": "One cell of this glass, which learned potentials quenched from the melt and DFT then relaxed. One cell's values scatter about the glass's. Springs kept the hot anions from pairing. So fast a quench leaves more disorder than a real glass has, and the composition may really crystallise or unmix. VASP then calculated the cells in r²SCAN+rVV10 at one k-point, without spin. A cell counts as relaxed if no force is over 0.15 eV/Å. A learned potential proposes how the ions follow a strain or a field, and directions in which it slides are pinned. That can leave one cell's modulus a fifth too high. The moduli are Voigt's averages, an upper bound. Neighbours are counted within 1.32 times the cation's usual distance to its three nearest anions, and their means are over the cations. The mean bond length averages each kind of bond's median. The formation energy is from the elements' crystals and molecules, whose runs had their own cutoff and k-meshes, with no correction. The electrons' responses are plain r²SCAN's. The spectrum is of independent electrons on a finer mesh, with the empty bands raised by HSE06's shift. Tauc's line is fitted where α is 30,000 to 200,000 per cm, and no gap is given where it ends well below the cells' lowest transitions. The index is at 633 nm, from ε∞ in a finite field, with that spectrum's dispersion.", "check_against_measurements": {"summary": "Against measurements on dense films and bulk glasses of oxides and oxynitrides, this method's mean error, and its root-mean-square error in a change, were: density 1% low and 5% (45 cases); Young's modulus 18% low and 21% (29 cases); index 1% high and 3% (34 cases); dielectric constant κ 3% low and 37% (76 cases); Tauc gap 13% low and 23% (31 cases, and 1 with no value). Over amorphous materials of all sorts, they were 1% high and 2% for 50 bond lengths, and 1% high and 13% for 53 coordination numbers. No formation energy or thermal conductivity was compared.", "properties": {"density": {"bar": "met", "least_change_taken_as_resolved": "12%"}, "Young's modulus": {"bar": "missed, with an error in a change of 21% (23% among films), against a bar of 11% and 64% for predicting no change", "least_change_taken_as_resolved": "26%"}, "refractive index": {"bar": "missed, with an error in a change of 4.1% among films, against a bar of 3.5% and 19% for predicting no change", "least_change_taken_as_resolved": "7%"}, "dielectric constant κ": {"bar": "missed, with an error in a change of 37% (45% among films), against a bar of 15% and 90% for predicting no change", "least_change_taken_as_resolved": "57%"}, "mean bond length": {"bar": "missed, with an error in a change of 2.7% among films, against a bar of 2% and 22% for predicting no change", "least_change_taken_as_resolved": "4%"}, "mean coordination number": {"bar": "missed, with an error in a change of 13% (15% among films), against a bar of 10% and 69% for predicting no change", "least_change_taken_as_resolved": "17%"}}}, "atoms_in_the_cell": {"In": 6, "O": 65, "Si": 4, "Sn": 23, "Zn": 2}, "density_g_per_cm3": 6.052, "youngs_modulus_gpa": 107.689, "mean_coordination": 5.457, "mean_bond_length_angstrom": 2.047, "formation_energy_ev_per_atom": -1.869, "bulk_modulus_gpa": 92.257, "shear_modulus_gpa": 41.246, "failures": [], "structure_from_the_learned_potential": {"cubic_cell_side_angstrom": 10.918, "positions_angstrom": {"In": [[8.249, 1.061, 8.07], [1.716, 10.87, 2.6], [0.77, 5.911, 6.685], [2.499, 4.105, 9.089], [3.301, 2.226, 5.157], [9.018, 8.702, 6.139]], "O": [[3.792, 0.861, 10.127], [9.564, 1.646, 1.013], [1.244, 3.719, 0.39], [3.459, 7.684, 3.243], [1.582, 2.169, 9.012], [7.132, 2.317, 6.674], [8.103, 6.885, 8.971], [3.784, 2.786, 1.237], [0.05, 6.127, 10.487], [9.947, 6.909, 5.426], [4.104, 1.758, 7.187], [1.08, 8.903, 2.542], [3.189, 10.001, 1.332], [8.301, 10.521, 5.155], [0.633, 4.576, 8.349], [6.576, 7.368, 3.273], [0.839, 7.429, 8.312], [10.6, 4.244, 5.987], [6.212, 9.121, 9.503], [5.737, 0.288, 0.698], [1.524, 2.051, 6.323], [5.777, 10.056, 3.648], [8.098, 0.472, 2.71], [7.66, 9.338, 0.819], [7.101, 4.378, 3.002], [0.146, 9.242, 5.528], [7.908, 6.631, 0.969], [2.878, 5.335, 7.208], [0.707, 10.869, 10.276], [10.006, 1.149, 6.777], [8.534, 2.601, 4.155], [4.705, 9.443, 5.882], [3.584, 4.316, 4.931], [6.004, 5.293, 0.047], [1.784, 6.218, 1.791], [6.478, 1.79, 9.344], [5.278, 6.873, 8.146], [7.238, 4.453, 8.539], [7.026, 2.436, 0.994], [4.393, 7.921, 0.327], [4.402, 5.3, 2.244], [10.61, 0.455, 3.873], [10.198, 6.823, 2.491], [9.383, 9.12, 3.323], [1.394, 10.446, 7.604], [10.17, 4.226, 2.872], [6.648, 10.636, 7.224], [5.408, 4.494, 6.659], [1.393, 1.56, 1.419], [9.76, 2.429, 9.068], [2.383, 0.428, 4.5], [9.173, 4.304, 0.475], [4.6, 6.647, 5.428], [2.057, 3.673, 2.973], [9.899, 8.563, 10.656], [8.477, 0.002, 9.846], [2.715, 5.994, 9.905], [7.728, 5.124, 5.633], [1.52, 6.399, 4.691], [5.44, 1.946, 4.675], [1.659, 8.269, 10.486], [7.113, 7.942, 6.56], [9.469, 9.296, 8.091], [3.843, 9.694, 8.69], [4.46, 3.556, 9.457]], "Si": [[1.32, 6.812, 9.786], [2.231, 2.961, 1.543], [9.115, 10.725, 3.73], [4.071, 5.33, 6.146]], "Sn": [[0.004, 5.235, 1.314], [0.113, 1.812, 10.562], [5.193, 2.183, 0.013], [10.897, 2.897, 7.421], [0.234, 7.842, 4.025], [0.339, 9.351, 9.117], [6.221, 5.903, 2.012], [6.921, 3.411, 4.914], [2.869, 5.534, 3.398], [6.978, 6.047, 7.286], [7.905, 5.324, 10.26], [0.653, 0.282, 5.733], [9.037, 8.156, 1.586], [2.642, 8.066, 1.417], [5.7, 2.946, 7.97], [2.867, 0.649, 8.393], [4.547, 9.895, 10.683], [5.087, 8.262, 4.222], [7.754, 0.486, 0.749], [8.169, 8.882, 9.684], [5.452, 8.897, 7.648], [8.593, 3.107, 2.185], [6.198, 0.106, 5.302]], "Zn": [[4.682, 6.436, 9.982], [9.492, 4.945, 4.62]]}}, "structure_relaxed_by_dft": {"cubic_cell_side_angstrom": 10.886, "positions_angstrom": {"In": [[8.232, 1.039, 8.034], [1.685, 10.831, 2.584], [0.755, 5.906, 6.67], [2.487, 4.094, 9.07], [3.258, 2.246, 5.083], [8.971, 8.687, 6.115]], "O": [[3.79, 0.868, 10.097], [9.555, 1.625, 1.014], [1.243, 3.716, 0.403], [3.456, 7.663, 3.245], [1.578, 2.162, 8.976], [7.085, 2.264, 6.606], [8.087, 6.845, 8.934], [3.789, 2.801, 1.228], [0.036, 6.118, 10.461], [9.905, 6.89, 5.423], [4.1, 1.731, 7.133], [1.066, 8.864, 2.526], [3.181, 9.976, 1.329], [8.271, 10.511, 5.151], [0.614, 4.577, 8.338], [6.57, 7.372, 3.248], [0.845, 7.416, 8.288], [10.56, 4.235, 5.965], [6.187, 9.075, 9.476], [5.728, 0.294, 0.701], [1.521, 2.064, 6.29], [5.772, 10.056, 3.657], [8.065, 0.467, 2.688], [7.617, 9.306, 0.82], [7.099, 4.382, 2.981], [0.149, 9.217, 5.516], [7.884, 6.61, 0.937], [2.867, 5.353, 7.214], [0.701, 10.836, 10.253], [9.979, 1.141, 6.75], [8.49, 2.558, 4.142], [4.657, 9.428, 5.876], [3.565, 4.334, 4.944], [5.986, 5.234, 0.042], [1.779, 6.185, 1.801], [6.471, 1.773, 9.309], [5.256, 6.833, 8.123], [7.238, 4.412, 8.492], [7.018, 2.448, 0.976], [4.404, 7.88, 0.353], [4.408, 5.268, 2.272], [10.584, 0.458, 3.85], [10.149, 6.795, 2.496], [9.347, 9.096, 3.328], [1.389, 10.417, 7.58], [10.159, 4.196, 2.876], [6.62, 10.589, 7.219], [5.393, 4.483, 6.648], [1.406, 1.551, 1.4], [9.725, 2.421, 9.038], [2.38, 0.414, 4.478], [9.161, 4.278, 0.476], [4.618, 6.648, 5.431], [2.081, 3.623, 3.005], [9.874, 8.541, 10.647], [8.46, 10.877, 9.811], [2.707, 5.971, 9.902], [7.706, 5.108, 5.605], [1.511, 6.386, 4.685], [5.39, 1.976, 4.62], [1.662, 8.249, 10.464], [7.071, 7.917, 6.523], [9.437, 9.263, 8.065], [3.814, 9.648, 8.677], [4.451, 3.546, 9.41]], "Si": [[1.316, 6.794, 9.763], [2.237, 2.952, 1.546], [9.078, 10.708, 3.723], [4.064, 5.342, 6.156]], "Sn": [[10.886, 5.222, 1.317], [0.12, 1.817, 10.523], [5.191, 2.191, 0.01], [10.863, 2.894, 7.394], [0.227, 7.822, 4.02], [0.337, 9.324, 9.09], [6.208, 5.9, 1.993], [6.883, 3.415, 4.868], [2.865, 5.523, 3.405], [6.956, 6.024, 7.258], [7.888, 5.276, 10.217], [0.657, 0.285, 5.712], [8.987, 8.131, 1.597], [2.642, 8.037, 1.417], [5.679, 2.914, 7.929], [2.873, 0.643, 8.362], [4.544, 9.863, 10.662], [5.085, 8.263, 4.221], [7.737, 0.489, 0.733], [8.145, 8.84, 9.66], [5.417, 8.859, 7.622], [8.584, 3.079, 2.183], [6.173, 0.157, 5.309]], "Zn": [[4.671, 6.398, 9.957], [9.468, 4.959, 4.594]]}}, "run_times": ["melt and quench on the learned potential PET-MAD-S 1.6 (with VASP's single points, to correct its pressure), 6 runs (98 to 100 atoms): 2,068 to 5,319 s each on 16 vCPUs (AMD EPYC, Intel Xeon).", "r²SCAN+rVV10 relaxation in VASP, 6 runs (98 to 100 atoms): 649 to 2,091 s each on 16 vCPUs (AMD EPYC, Intel Xeon).", "r²SCAN response to a field in VASP, 4 runs (98 to 100 atoms): 2,314 to 7,677 s each on 16 vCPUs (AMD EPYC).", "r²SCAN+rVV10 force constants in VASP, 4 runs (98 to 100 atoms): 1,908 to 2,323 s each on 16 vCPUs (AMD EPYC).", "r²SCAN+rVV10 elastic constants in VASP, 6 runs (98 to 100 atoms): 2,484 to 3,132 s each on 16 vCPUs (AMD EPYC).", "HSE06 levels in VASP, 4 runs (98 to 100 atoms): 219 to 407 s each on 16 vCPUs (AMD EPYC).", "r²SCAN optical spectrum in VASP, 4 runs (98 to 100 atoms): 1,583 to 2,595 s each on 16 vCPUs (AMD EPYC, Intel Xeon)."]}